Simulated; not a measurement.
{"formula": "Mg2In3Ga4", "space_group": "C2/c", "property": "plasma frequency and Fermi velocity", "method": {"name": "r²SCAN", "program": "The DFT code and BoltzTraP2 26.3.1", "known_error": "In our tests on 28 metals, its plasma frequencies missed the measured ones by 13% in the median and were mostly too high, most of all in the magnets Fe and FeSn, at 1.7 and 2.6 times the measured."}, "notes": ["The sums over the Fermi surface are at 300 K, without spin–orbit coupling. The plasma frequency is Drude's, unscreened. All electrons are taken to have one mean free path λ, which isn't calculated. Correlations that make electrons heavier are left out."], "caution": "Some of these results are doubtful; see the notes after them.", "structure": {"cell": {"a": 15.001, "b": 9.481, "c": 5.505, "beta": 99.94}, "sites": [["Mg", "8f", 0.1259, 0.1253, 0.2883], ["In", "4e", 0, 0.88, 0.25], ["In", "8f", 0.1703, 0.4184, 0.5205], ["Ga", "8f", 0.0319, 0.3683, 0.0363], ["Ga", "8f", 0.2068, 0.1659, 0.8261]], "relaxed_in": "r²SCAN", "starting_structure": "a calculated one from the Alexandria database"}, "values": {"plasma_frequency_eV": 5.75, "rms_fermi_velocity_1e5_m_per_s": 8.64, "resistivity_times_mean_free_path_1e-16_ohm_m2": 13.9, "lowest_plasma_frequency_eV": 5.21, "highest_plasma_frequency_eV": 6.58, "resistivity_times_mean_free_path_along_best_axis_1e-16_ohm_m2": 11.0, "resistivity_times_mean_free_path_along_worst_axis_1e-16_ohm_m2": 16.7}, "ground_state": {"method": "r²SCAN", "program": "dft", "energy_above_hull_meV_per_atom": 115, "magnetic_order": "none"}, "notes_on_the_results": {"notes": ["The plasma frequency is 6.58 eV at 27° from [101], 5.36 at 23° from [10−1] and 5.21 along b, with a root mean square of 5.75. On their own k-mesh, these sums have 0.36 states per eV and atom at the Fermi level.", "The resistivity times λ is 11.0 × 10⁻¹⁶ Ω m² at 27° from [101], 15.3 at 24° from [10−1] and 16.7 along b, with a harmonic mean of 13.9.", "A check of the slopes at some points suggests that the interpolation makes the plasma frequency about 5% too low.", "The remaining notes are on the crystal's structure and ground state.", "The crystal's relaxation moved far from the starting structure."]}, "run_times": {"this_property": ["r²SCAN single point with band energies, 18 runs (18 atoms, 135 k-points): from 22 s (bands at 64 k-points) to 4.9 min (bands at 1,616 k-points) on 16 vCPUs, summing to 36 min.", "BoltzTraP2, band interpolation and Boltzmann transport, 4 runs (18 atoms, 9 bands): from 10 s (64 irreducible k-points) to 14 s (1,214 irreducible k-points) on 4 vCPUs (AMD EPYC), summing to 47 s.", "BoltzTraP2, band interpolation and Boltzmann transport, 2 runs (18 atoms, 9 bands): 44 s (3,581 irreducible k-points) and 4.5 min (9,697 irreducible k-points) on 32 vCPUs.", "Together these used 13 vCPU-hours."]}}